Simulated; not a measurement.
{"formula": "YbHgSn", "space_group": "P6_3mc", "property": "surface energy and work function", "of": {"face": "(0 0 0 1)", "terminations": ["Yb, with Hg at 1.41 Å beneath it as cut", "Sn, with Hg at 0.75 Å beneath it as cut"]}, "method": {"name": "r²SCAN on a slab", "program": "dft", "known_error": "In our r²SCAN tests, work functions were 0.2 eV too low on average and up to 0.7 (37 faces of 16 crystals), and five elements' mean surface energies within 21% of measurement; compounds' are untested."}, "notes": ["The surface stress is rough: in our test on one face of a metal, it went from 0.8 to 1.9 N/m with the mesh and the thickness.", "The cut breaks 14.9 Yb–Hg (3.69 Å), 14.9 Yb–Sn (3.25 Å), 5.0 Hg–Sn (3.07 Å) and 5.0 Yb–Yb (3.82 Å) bonds per nm², for the two new faces together.", "The slab's two sides differ, so its energy and stress are their means, and any pair of numbers is in the order of the terminations.", "The slab is bare and stoichiometric. A learned potential (PET-OMat) chose its cut and starting positions, from which r²SCAN relaxed it, with its middle held. A reconstruction may have been missed, and no other thickness was tried.", "The values leave out spin–orbit coupling.", "The remaining notes are on the crystal's structure and ground state.", "r²SCAN binds trivalent Yb too weakly, by about 0.6 eV for each Yb atom beyond its usual error, and divalent YbCl₂ by 0.4, in our tests against measurement. It also puts Yb's filled 4f levels too high, which narrows the gap of a compound of divalent Yb or closes it."], "caution": "The crystal's structure or ground state is in some doubt; see the notes after the results.", "values": {"mean_surface_energy_J_per_m2": 0.94, "work_function_eV": [2.41, 4.45], "mean_tensile_surface_stress_averaged_over_directions_N_per_m": 0.3, "outer_atoms_move_out_from_slab_middle_A": [{"Yb": -0.12}, {"Sn": -0.23}]}, "structure": {"cell": {"a": 4.826, "c": 7.649}, "sites": [["Yb", "2a", 0, 0, 0], ["Hg", "2b", "1/3", "2/3", 0.1843], ["Sn", "2b", "1/3", "2/3", 0.7825]], "relaxed_in": "r²SCAN", "starting_structure": "a calculated one from the Materials Project", "slab": {"atoms": 12, "thickness_A": 15.3, "surface_cell": {"a": 4.83, "b": 4.83, "gamma": 120.0}}}, "ground_state": {"method": "r²SCAN", "program": "dft", "energy_above_hull_meV_per_atom": 0, "magnetic_order": "none"}, "notes_on_the_results": {"notes": ["Another cut of this face gives 0.9 J/m², as the mean of its two sides.", "The remaining notes are on the crystal's structure and ground state.", "Learned potentials relaxed some other structures of this formula and put them higher, and DFT didn't calculate them, so one may still be lower.", "Spin–orbit coupling takes the ground state's density of states at the Fermi level from 0.23 to 0.44 per eV per atom."]}, "run_times": {"this_property": ["The learned potential PET-OMat, first guess at the structure, which DFT may not use (6 atoms): 10 s on 4 vCPUs (AMD EPYC).", "The learned potential PET-OMat, screening and relaxations of candidate slabs, 3 runs (at most 112 atoms): from 48 s (1 face) to 4.4 min (12 faces) on 16 vCPUs (AMD EPYC), summing to 7.2 min.", "r²SCAN relaxation in a fixed cell, 4 runs (cell with vacuum): from 18 s (12 atoms, 64 k-points, 6 steps) to 2.2 min (24 atoms, 40 k-points, 7 steps) on 16 vCPUs (AMD EPYC), summing to 5.1 min.", "r²SCAN single point, 4 runs: from 42 s (12 atoms, 756 k-points) to 79 s (24 atoms, 84 k-points, cell with vacuum) on 16 vCPUs (AMD EPYC), summing to 4.3 min.", "r²SCAN single point, 4 runs: from 32 s (6 atoms, 1,296 k-points) to 1.9 min (6 atoms, 1,512 k-points) on 4 vCPUs (AMD EPYC), summing to 5.3 min.", "Together these used 4.8 vCPU-hours.", "These runs were for 4 cuts of its faces together."]}}